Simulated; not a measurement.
{"material": "amorphous SiO₂/largely crystalline HfO₂ with an oxide layer of 50% Ac and 50% Tl, at 3.6×10¹⁴ cations/cm²", "family": "thinner and thicker dipole layers between amorphous silica and largely crystalline hafnia", "design": {"dopant": "Ac", "codopant": "Tl", "share": 50, "cations": 4}, "added_cations_1e14_per_cm2": {"Ac": 1.81, "Tl": 1.81}, "method": "Learned potentials made this structure. NEP89 quenched the two films, and PET-MAD relaxed them, and then, with every mass set to 25 u, melted the middle of the stack at 5000 K, held it at 3200 K for 4.5 ps, cooled it to 1400 K in 9 ps and then to 100 K, and relaxed it. r²SCAN at 500 eV (PAW, Γ point, dipole correction) then relaxed it for up to 12 steps, towards 0.12 eV/Å. Atoms tagged 0 stayed where the potentials put them, and those tagged 2 moved as one body. The undoped stacks' and crystalline oxides' values were calculated beforehand in the DFT code, with the same PAW files. A threshold shift is the vacuum step of a blank, which is the same stack with a layer of HfO₂, less this stack's. The blank's layer has as many cations as this one. What HSE06 adds to the blank is taken from a blank with eight. No cell was tested for whether bonds still join the silica to the hafnia.", "check_against_measurements": "At this dose the method failed its check. With La, Al and Y, mean shifts from the blank were 0.165 V off, where predicting no shift gives 0.166, though the three came out in the measured order. From the stack with no layer, which wasn't the check's zero, they were 0.05 V off. The measured values were interpolated or scaled from other doses, and the other elements and quantities are unchecked at this one. No measured shift was compared for Ac. No measured shift was compared for Tl.", "limits": "There is no silicon channel, gate metal or fixed charge, and the layer was put at the interface by hand. The potentials have no explicit long-range electrostatics. PET-MAD's energies favour large dipoles more than r²SCAN's do, so it probably exaggerates differences between layers. The slab's free faces can set its gap. The melt's height is fixed by an assumed volume for each oxide, which the added thickness mostly repeats.", "note": "This is one small glass. Its step scatters from glass to glass by 0.6 to 1.2 V, depending on the layer, so only the mean of many is a prediction. A state's shares are as the DFT code divides it among the atoms, and another division would give other shares.", "zero_of_the_shifts": "The blank only adds HfO₂ to HfO₂, which should shift nothing, yet its vacuum step lies 0.21 ± 0.05 V from that of the stack with no layer, for an unknown cause. So the zero of these shifts is unsure by about that much, and those from the blank were mostly more negative than the measured ones.", "threshold_shift_of_all_cells_V": {"mean": -0.551, "standard_error": 0.073, "cells": 127, "mean_from_the_stack_with_no_layer": -0.332}, "r2SCAN": {"vacuum_step_hafnia_less_silica_eV": -0.498, "slab_gap_eV": 4.066, "highest_filled_state_shares": {"O": 0.93, "Si": 0.01, "Hf": 0.03, "Tl": 0.0, "Ac": 0.03}, "lowest_empty_state_shares": {"O": 0.47, "Si": 0.02, "Hf": 0.05, "Tl": 0.37, "Ac": 0.09}, "threshold_shift_V": -0.562, "largest_force_left_eV_per_angstrom": 0.103, "dopants": {"Ac": {"effective_coordination_number": 4.04, "oxygen_bond_angstrom": 2.433, "share_of_its_oxygens_on_Si": 0.44, "share_of_its_oxygens_on_Hf": 0.67}, "Tl": {"effective_coordination_number": 3.42, "oxygen_bond_angstrom": 2.754, "share_of_its_oxygens_on_Si": 0.44, "share_of_its_oxygens_on_Hf": 0.56}}, "Si_O_Si_bridges": 46, "oxygens_on_one_Si": 4, "O_O_bonds": 0}, "structure_from_the_learned_potentials": {"cell_angstrom": [10.5, 10.5, 28.0], "elements": "O O Si O O O O Si Si O O Si O O O Si O O Si Si Si O O Si O O O Si O O Si Si O O O O O Si Si O O O Si Si O O Si O O Si O O O O O O O O O Si O Si Si O O O O Si Si O O Si Hf O O O Hf Hf O O O Hf O Hf O Hf Hf O O Hf Hf O O O O Hf O O O O Hf Hf O Hf Hf O O O O O O O O O Hf Hf Hf Hf O O O O O Hf O O Hf O O O O Hf O O O Hf Hf O O O Hf O O O O Tl Tl O O Ac O Ac", "tags": "10001011101011000110110111110011001110110101000100010101111001010000100011221212111121222222212221121212211211221112122212211111111212221122122111111111", "positions_angstrom": [[9.622, 2.914, 10.212], [0.514, 7.755, 7.986], [7.578, 5.099, 6.025], [5.448, 2.96, 7.379], [9.802, 0.472, 11.221], [6.96, 9.418, 5.807], [8.882, 7.58, 11.751], [8.903, 3.38, 11.611], [2.586, 0.593, 9.383], [1.35, 4.02, 5.44], [1.214, 0.413, 12.867], [0.034, 3.964, 6.425], [1.222, 1.476, 9.529], [3.497, 9.568, 13.112], [3.249, 5.728, 5.67], [6.077, 6.374, 8.278], [7.47, 6.648, 5.451], [9.832, 6.195, 9.696], [10.144, 1.401, 9.923], [3.808, 7.034, 6.435], [5.75, 2.607, 11.003], [8.31, 3.84, 14.406], [5.039, 7.69, 5.606], [7.732, 10.318, 14.199], [3.7, 7.094, 11.202], [7.566, 9.361, 10.179], [5.968, 1.049, 10.535], [5.156, 7.637, 10.684], [6.71, 7.757, 7.711], [0.316, 5.029, 7.616], [6.286, 10.228, 9.627], [2.362, 9.979, 12.108], [4.504, 6.445, 7.809], [2.979, 3.756, 7.512], [4.965, 2.817, 12.401], [3.011, 0.402, 10.928], [0.604, 5.242, 15.556], [4.164, 3.02, 8.336], [9.807, 6.307, 11.309], [9.311, 0.313, 14.045], [4.05, 3.232, 5.188], [1.933, 6.38, 9.518], [5.555, 2.891, 5.772], [10.156, 0.894, 12.781], [9.461, 0.794, 8.618], [3.743, 1.508, 8.744], [9.966, 0.881, 7.089], [5.09, 9.063, 9.829], [0.534, 10.145, 6.776], [2.902, 4.169, 5.92], [2.411, 9.718, 8.516], [5.952, 6.44, 9.873], [6.595, 4.036, 5.26], [7.297, 3.137, 11.424], [0.008, 2.388, 6.812], [7.561, 9.782, 12.686], [6.186, 7.836, 11.921], [1.691, 8.731, 11.252], [0.882, 6.428, 11.836], [0.559, 6.25, 8.627], [9.084, 4.483, 5.859], [7.61, 8.603, 11.622], [1.488, 8.949, 7.43], [4.877, 3.445, 9.814], [8.576, 0.774, 6.279], [6.12, 1.372, 5.597], [6.996, 5.216, 7.56], [7.029, 0.372, 6.533], [2.084, 7.178, 10.954], [2.605, 8.134, 6.544], [6.599, 0.377, 8.158], [6.583, 7.89, 6.087], [1.961, 2.053, 16.866], [5.668, 9.968, 17.594], [6.585, 5.569, 22.804], [1.666, 0.321, 20.998], [9.667, 0.216, 18.667], [2.777, 9.068, 21.28], [8.476, 4.21, 17.0], [9.443, 3.82, 20.8], [2.99, 2.144, 19.064], [1.66, 5.561, 17.321], [6.646, 0.962, 14.542], [9.452, 3.87, 18.724], [4.143, 2.071, 22.768], [4.311, 7.154, 18.671], [0.191, 0.318, 22.385], [4.196, 0.322, 20.804], [9.392, 2.071, 22.76], [2.78, 2.071, 21.289], [8.027, 5.568, 21.276], [9.39, 5.574, 22.756], [6.587, 9.064, 22.805], [5.621, 2.27, 18.765], [1.334, 2.069, 22.812], [5.442, 0.316, 22.389], [4.194, 3.818, 20.805], [0.262, 8.978, 19.049], [9.798, 2.508, 12.72], [6.912, 3.817, 20.997], [4.389, 3.837, 18.534], [5.44, 7.316, 22.383], [2.936, 3.929, 17.013], [5.441, 3.817, 22.39], [8.029, 2.068, 21.282], [0.377, 3.285, 17.484], [5.554, 5.502, 19.026], [1.663, 3.819, 20.999], [8.209, 9.013, 19.13], [0.542, 7.416, 17.12], [9.441, 7.318, 20.793], [6.913, 0.318, 20.995], [3.014, 5.539, 19.117], [8.731, 10.42, 16.993], [9.961, 3.67, 15.513], [0.188, 3.819, 22.388], [7.351, 8.996, 17.201], [2.777, 5.571, 21.283], [1.333, 5.572, 22.806], [9.445, 0.323, 20.798], [3.013, 7.136, 17.149], [4.191, 7.316, 20.799], [6.586, 2.065, 22.809], [4.509, 0.712, 18.652], [8.737, 2.026, 19.133], [2.272, 9.479, 15.792], [1.77, 8.975, 17.57], [8.232, 5.574, 19.188], [0.944, 2.325, 15.179], [3.29, 9.076, 18.997], [5.828, 7.378, 17.31], [0.188, 7.318, 22.38], [0.277, 5.537, 18.805], [1.66, 7.319, 20.988], [4.143, 9.067, 22.755], [8.027, 9.068, 21.274], [6.947, 5.633, 17.551], [5.654, 4.306, 16.748], [6.911, 7.318, 20.987], [1.335, 9.066, 22.805], [9.677, 7.288, 18.689], [9.392, 9.07, 22.75], [4.142, 5.572, 22.76], [7.29, 9.074, 15.145], [9.188, 4.945, 11.91], [2.522, 3.156, 12.277], [10.256, 7.605, 14.762], [8.369, 7.172, 17.116], [0.993, 0.51, 17.778], [6.18, 3.244, 14.61], [3.784, 1.126, 16.711], [4.464, 9.739, 15.2]]}, "structure_after_r2SCAN": {"cell_angstrom": [10.5, 10.5, 28.0], "elements": "O O Si O O O O Si Si O O Si O O O Si O O Si Si Si O O Si O O O Si O O Si Si O O O O O Si Si O O O Si Si O O Si O O Si O O O O O O O O O Si O Si Si O O O O Si Si O O Si Hf O O O Hf Hf O O O Hf O Hf O Hf Hf O O Hf Hf O O O O Hf O O O O Hf Hf O Hf Hf O O O O O O O O O Hf Hf Hf Hf O O O O O Hf O O Hf O O O O Hf O O O Hf Hf O O O Hf O O O O Tl Tl O O Ac O Ac", "tags": "10001011101011000110110111110011001110110101000100010101111001010000100011221212111121222222212221121212211211221112122212211111111212221122122111111111", "positions_angstrom": [[9.616, 2.907, 10.169], [0.514, 7.755, 7.986], [7.578, 5.099, 6.025], [5.448, 2.96, 7.379], [9.86, 0.438, 11.183], [6.96, 9.418, 5.807], [8.922, 7.578, 11.74], [8.944, 3.369, 11.592], [2.597, 0.59, 9.387], [1.35, 4.02, 5.44], [1.289, 0.395, 12.836], [0.034, 3.964, 6.425], [1.24, 1.48, 9.509], [3.57, 9.498, 13.079], [3.249, 5.728, 5.67], [6.077, 6.374, 8.278], [7.47, 6.648, 5.451], [9.842, 6.201, 9.69], [10.166, 1.402, 9.909], [3.808, 7.034, 6.435], [5.766, 2.608, 11.016], [8.59, 3.884, 14.376], [5.039, 7.69, 5.606], [7.838, 10.336, 14.148], [3.73, 7.07, 11.191], [7.59, 9.352, 10.153], [5.995, 1.051, 10.54], [5.182, 7.637, 10.69], [6.71, 7.757, 7.711], [0.316, 5.029, 7.616], [6.305, 10.23, 9.635], [2.433, 9.945, 12.097], [4.504, 6.445, 7.809], [2.979, 3.756, 7.512], [4.992, 2.83, 12.411], [3.053, 0.38, 10.912], [0.852, 5.394, 15.537], [4.164, 3.02, 8.336], [9.839, 6.303, 11.304], [9.412, 0.312, 13.995], [4.05, 3.232, 5.188], [1.945, 6.38, 9.497], [5.555, 2.891, 5.772], [10.24, 0.882, 12.726], [9.461, 0.794, 8.618], [3.743, 1.508, 8.744], [9.966, 0.881, 7.089], [5.111, 9.061, 9.835], [0.534, 10.145, 6.776], [2.902, 4.169, 5.92], [2.411, 9.718, 8.516], [5.963, 6.434, 9.868], [6.595, 4.036, 5.26], [7.326, 3.128, 11.456], [0.008, 2.388, 6.812], [7.638, 9.795, 12.639], [6.236, 7.827, 11.907], [1.728, 8.715, 11.236], [0.916, 6.41, 11.816], [0.559, 6.25, 8.627], [9.084, 4.483, 5.859], [7.657, 8.6, 11.6], [1.488, 8.949, 7.43], [4.898, 3.436, 9.806], [8.576, 0.774, 6.279], [6.12, 1.372, 5.597], [6.996, 5.216, 7.56], [7.029, 0.372, 6.533], [2.114, 7.164, 10.94], [2.605, 8.134, 6.544], [6.599, 0.377, 8.158], [6.583, 7.89, 6.087], [2.201, 2.168, 16.839], [5.9, 10.073, 17.575], [6.864, 5.7, 22.776], [1.945, 0.452, 20.97], [9.878, 0.348, 18.632], [3.056, 9.199, 21.251], [8.728, 4.361, 16.969], [9.722, 3.95, 20.771], [3.25, 2.276, 19.033], [1.927, 5.708, 17.292], [6.742, 0.968, 14.48], [9.695, 3.995, 18.69], [4.421, 2.202, 22.74], [4.564, 7.293, 18.638], [0.469, 0.448, 22.357], [4.475, 0.452, 20.776], [9.67, 2.201, 22.731], [3.059, 2.202, 21.26], [8.306, 5.699, 21.248], [9.668, 5.704, 22.727], [6.865, 9.195, 22.776], [5.866, 2.389, 18.726], [1.612, 2.2, 22.784], [5.72, 0.446, 22.36], [4.472, 3.949, 20.776], [0.488, 9.114, 19.035], [9.889, 2.486, 12.636], [7.191, 3.947, 20.969], [4.648, 3.964, 18.499], [5.719, 7.447, 22.354], [3.164, 4.047, 16.991], [5.72, 3.948, 22.361], [8.307, 2.199, 21.253], [0.609, 3.372, 17.461], [5.807, 5.629, 18.997], [1.942, 3.95, 20.97], [8.447, 9.14, 19.096], [0.792, 7.552, 17.119], [9.719, 7.448, 20.764], [7.192, 0.448, 20.966], [3.271, 5.684, 19.074], [8.95, 10.546, 16.947], [10.213, 3.817, 15.51], [0.467, 3.95, 22.359], [7.588, 9.109, 17.177], [3.056, 5.701, 21.254], [1.611, 5.702, 22.778], [9.723, 0.453, 20.769], [3.274, 7.298, 17.106], [4.47, 7.447, 20.77], [6.864, 2.196, 22.78], [4.752, 0.832, 18.615], [8.974, 2.155, 19.106], [2.384, 9.65, 15.789], [1.987, 9.127, 17.59], [8.486, 5.708, 19.159], [1.231, 2.491, 15.125], [3.54, 9.212, 18.983], [6.07, 7.501, 17.28], [0.467, 7.449, 22.351], [0.531, 5.651, 18.756], [1.938, 7.45, 20.959], [4.422, 9.197, 22.726], [8.306, 9.198, 21.246], [7.189, 5.759, 17.52], [5.894, 4.439, 16.717], [7.19, 7.449, 20.958], [1.613, 9.196, 22.776], [9.922, 7.403, 18.661], [9.671, 9.2, 22.721], [4.42, 5.702, 22.731], [7.47, 9.098, 15.121], [9.217, 4.935, 11.867], [2.535, 3.127, 12.436], [10.631, 7.841, 14.754], [8.62, 7.298, 17.086], [1.211, 0.657, 17.79], [6.412, 3.308, 14.59], [4.012, 1.225, 16.681], [4.622, 9.755, 15.189]]}, "run_times": ["melt and quench of 2 cells with the learned potential PET-MAD, 64 runs (152 atoms): 2,760 to 8,044 s each on 4 vCPUs (AMD EPYC).", "r²SCAN relaxation, 127 runs (152 atoms): 263 to 1,882 s each on 16 vCPUs (AMD EPYC, Intel Xeon).", "HSE06 single point, 4 runs (152 atoms): 665 to 1,235 s each on 16 vCPUs (AMD EPYC, Intel Xeon)."]}